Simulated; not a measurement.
{"formula": "GdHg3", "space_group": "P6_3/mmc", "property": "Mössbauer parameters", "of": {"nucleus": "155Gd"}, "method": {"name": "r²SCAN", "program": "dft", "known_error": "In our tests its isomer shifts missed 17 measured ones by 0.02 mm/s on average, of a range of 0.7."}, "notes": ["The parameters are for atoms at rest. Velocities are for the γ ray of 86.5 keV. The coupling is eQVzz, for the ground level's tabulated quadrupole moment Q of +1270 mb (Stone, IAEA, INDC(NDS)-0833, 2021).", "The isomer shift is against a source in SmPd₃, from the density at the nucleus by a straight line that is fitted to the measured shifts of 17 sites. Thirteen of those sites are in closely related silicides, and none is in an oxide. In our tests on three metals, Vzz was 0.4 to 1.6 times the measured one.", "Spin–orbit coupling is left out, which can move the gradients at and beside Gd and Hg. In our tests it moved some heavy elements' by next to nothing, and Bi's in Bi₂Se₃ by over half.", "The gradients are those of the magnetic state, whose order, uneven filling of the orbitals or slight distortion can give a site a gradient or an asymmetry that the structure's symmetry forbids.", "The remaining notes are on the crystal's structure and ground state.", "r²SCAN can choose the wrong magnetic order in a metal."], "caution": "The crystal's structure or ground state is in some doubt; see the notes after the results.", "values": {"sites": {"Gd": {"isomer_shift_mm_per_s": 0.58, "quadrupole_coupling_mm_per_s": 1.49, "Vzz_1e21_V_per_m2": 3.39, "asymmetry": 0, "Vzz_axis": "along c"}}}, "structure": {"cell": {"a": 6.653, "c": 4.973}, "sites": [["Gd", "2c", "1/3", "2/3", 0.25], ["Hg", "6h", 0.8355, 0.671, 0.25]], "relaxed_in": "r²SCAN", "starting_structure": "a calculated one from the Materials Project"}, "ground_state": {"method": "r²SCAN", "program": "dft", "energy_above_hull_meV_per_atom": 0, "magnetic_order": "antiferromagnetic"}, "notes_on_the_results": {"notes": ["No hyperfine field is given, since in our tests at Eu and Gd its contact part was 3 to 8 times the whole measured field.", "The remaining notes are on the crystal's structure and ground state.", "Learned potentials relaxed some other structures of this formula and put them higher, and DFT didn't calculate them, so one may still be lower."]}, "run_times": {"this_property": ["r²SCAN single point with electric field gradients, 2 runs (8 atoms, spin-polarised): 68 s (1,300 k-points) and 1.9 min (2,499 k-points) on 16 vCPUs (AMD EPYC)."]}}